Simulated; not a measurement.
{"formula": "Rh2S3", "space_group": "Pbcn", "property": "relaxed structure and ground state", "method": {"name": "r²SCAN0", "program": "dft", "in_general": "The crystal is relaxed with density functional theory in a plane-wave PAW code, using r²SCAN0, a hybrid of r²SCAN with a quarter of exact exchange, with spin. DFT starts from a learned potential's guess (PET-MAD or PET-OMat) where that lies near the starting structure, and from the starting structure too where the guess goes far. A few collinear magnetic orders are tried wherever a moment survives, and the relaxation keeps the starting symmetry unless such an order lowers it. All this is at 0 K, for perfectly ordered crystals, without zero-point energy, spin–orbit coupling, a Hubbard U or long-range dispersion forces. Here r²SCAN relaxes each crystal first and searches its magnetic orders. r²SCAN0 then relaxes it again on a coarser k-mesh, and its energy is corrected to the usual mesh by the change that r²SCAN shows between the two. In HSE06, where we tested it, that leaves an error of about 2 meV per atom in an insulator, and up to 20 in a metal. Where both functionals give a crystal no moments and a gap of over 0.15 eV, and r²SCAN shows that the coarser mesh displaces its structure, that is corrected in the same way.", "caveats": ["r²SCAN0 is meant for wide gaps. In our tests, those that it put under 5 eV were 0.8 eV too wide on average."]}, "structure": {"cell": {"a": 8.448, "b": 5.959, "c": 6.131}, "sites": [["Rh", "8d", 0.1053, 0.2489, 0.0333], ["S", "4c", 0, 0.5482, 0.25], ["S", "8d", 0.1508, 0.109, 0.3925]], "relaxed_in": "r²SCAN0", "starting_structure": "a measured one from the Crystallography Open Database", "before_relaxation": {"space_group": "Pbcn", "cell": {"a": 8.462, "b": 5.985, "c": 6.138}, "sites": [["Rh", "8d", 0.1065, 0.2483, 0.0338], ["S", "4c", 0, 0.5475, 0.25], ["S", "8d", 0.1518, 0.1094, 0.393]]}}, "values": {"volume_Å3_per_atom": 15.44, "density_g_per_cm3": 6.5, "formation_energy_eV_per_atom": -0.839, "band_gap_eV": 1.95, "least_direct_gap_eV": 1.95, "magnetic_order": "none"}, "measured": ["Measured at an unlisted temperature: a = 8.462 Å, b = 5.985 Å and c = 6.138 Å (Parthé et al., Acta Crystallographica, 1967; COD 9007492). The relaxed volume is 0.7% smaller. In the measured cell, the relaxed fractional coordinates put every atom within 0.02 Å of its measured place."], "notes_on_the_results": {"notes": ["Relaxed Rh₂S₃: space group Pbcn, 20 atoms in the primitive cell, 15.44 Å³ per atom, 6.50 g/cm³", "Neighbours: Rh has 6 S at 2.30 to 2.40 Å [RhS₆ octahedron, angles 79 to 109°]. S1 has 4 Rh (2 at 2.30 and 2 at 2.40 Å). S2 has 4 Rh (1 at 2.33, 1 at 2.36 and 2 at 2.39 Å). The shortest Rh–Rh distance is 3.20 Å.", "Formation energy: −0.839 eV per atom, from fcc Rh (space group Fm-3m) and orthorhombic S₈ (space group Fddd).", "Magnetism: no moments. No lower state with moments came from a search in r²SCAN, or from a start with high spins in r²SCAN0.", "r²SCAN had relaxed the crystal to 15.75 Å³ per atom.", "Band gap (r²SCAN0): 1.95 eV, direct, at Γ. On this structure r²SCAN's gap is 0.58 eV, and direct. r²SCAN0 is meant for wide gaps. In our tests, those that it put under 5 eV were 0.8 eV too wide on average."]}, "run_times": {"this_calculation": ["r²SCAN single point, 3 runs (20 atoms): from 7 s (36 k-points) to 43 s (36 k-points, spin-polarised) on 4 vCPUs, summing to 71 s.", "r²SCAN single point, 2 runs (20 atoms, 192 k-points): 7 to 13 s each on 16 vCPUs.", "r²SCAN relaxation (20 atoms, 72 k-points, 7 steps): 38 s on 16 vCPUs (Intel Xeon).", "r²SCAN0 single point, 5 runs (20 atoms): from 83 s (36 k-points) to 4.6 min (36 k-points, spin-polarised) on 16 vCPUs, summing to 13 min.", "PBEsol+U single point (20 atoms, 8 k-points, spin-polarised): 9 s on 4 vCPUs (Intel Xeon).", "r²SCAN0 relaxation (20 atoms, 36 k-points, 5 steps): 5.3 min on 16 vCPUs (AMD EPYC).", "r²SCAN single point with band energies (20 atoms, 72 k-points, bands at 107 k-points): 20 s on 16 vCPUs (Intel Xeon).", "r²SCAN single point with band energies (20 atoms, 72 k-points, bands at 11 k-points): 12 s on 4 vCPUs (AMD EPYC).", "r²SCAN0 single point with band energies (20 atoms, 64 k-points, bands at 2 k-points): 3.2 min on 16 vCPUs (Intel Xeon).", "Together these used 6.1 vCPU-hours."]}}